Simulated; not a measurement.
{"formula": "C7H12Cl2O", "space_group": "P-1", "property": "band gap", "method": {"name": "HSE06, without phonons or spin–orbit coupling, but for the values that name the coupling", "program": "dft", "known_error": "In our tests on crystals of molecules or rare-gas atoms, HSE06's gap was 2 to 4.6 eV narrower than our G₀W₀'s and 3.8 narrower than one measured band gap, though 0.3 above one edge of absorption."}, "notes": ["Coordinates of k are in the reciprocal axes of the conventional cell."], "values": {"band_gap_eV": 5.49, "gap_type": "indirect", "valence_top_at": "zone-boundary point k = (−0.5, 0.5, 0.5)", "conduction_bottom_at": "zone-boundary point k = (0, 0.5, 0)", "least_direct_gap_eV": 5.54, "least_direct_gap_at": "zone-boundary point k = (0, 0.5, 0)", "band_gap_with_spin_orbit_eV": 5.49}, "structure": {"cell": {"a": 6.151, "b": 7.404, "c": 10.18, "alpha": 102.04, "beta": 104.83, "gamma": 98.63}, "sites": [["C", "2i", 0.0411, 0.1335, 0.3225], ["C", "2i", 0.099, 0.9279, 0.8336], ["C", "2i", 0.0938, 0.7749, 0.5861], ["C", "2i", 0.3352, 0.0442, 0.8587], ["C", "2i", 0.2865, 0.5177, 0.1565], ["C", "2i", 0.3223, 0.9068, 0.6076], ["C", "2i", 0.4676, 0.9674, 0.7627], ["H", "2i", 0.0108, 1.0075, 0.8981], ["H", "2i", -0.0075, 0.7369, 0.4752], ["H", "2i", 0.0868, 0.0084, 0.3547], ["H", "2i", 0.1271, 0.8017, 0.8708], ["H", "2i", 0.1251, 0.643, 0.6123], ["H", "2i", 0.2028, 0.2304, 0.3363], ["H", "2i", 0.2409, 0.3676, 0.1045], ["H", "2i", 0.2904, 0.0336, 0.5733], ["H", "2i", 0.3506, 0.6024, 0.0936], ["H", "2i", 0.4202, 0.8391, 0.5435], ["H", "2i", 0.374, 0.9294, 0.2189], ["H", "2i", 0.5154, 0.8424, 0.7945], ["O", "2i", 0.4156, 0.1896, 0.9533], ["Cl", "2i", 0.0376, 0.591, 0.1882], ["Cl", "2i", 0.4887, 0.4447, 0.6839]], "relaxed_in": "r²SCAN+rVV10", "starting_structure": "a measured one from the Crystallography Open Database"}, "ground_state": {"method": "r²SCAN+rVV10", "program": "dft", "energy_above_hull_meV_per_atom": 129, "band_gap_eV": 4.13, "magnetic_order": "none"}, "notes_on_the_results": {"notes": ["Spin–orbit coupling doesn't change the gap in r²SCAN on this structure, and so is taken not to change HSE06's.", "The remaining notes are on the crystal's structure and ground state.", "Its volume ends 8% smaller than in the measured structure from which it began. The calculation leaves out thermal and zero-point expansion."]}, "run_times": {"this_property": ["HSE06 single point with band energies (44 atoms, 18 k-points, bands at 8 k-points): 26 s on 16 vCPUs (AMD EPYC).", "r²SCAN single point, 2 runs (44 atoms): 5 s (24 k-points) and 11 s (112 k-points) on 16 vCPUs (AMD EPYC).", "r²SCAN single point with band energies, 3 runs (44 atoms, 24 k-points): from 6 s (bands at 15 k-points) to 13 s (bands at 117 k-points) on 16 vCPUs, summing to 29 s.", "r²SCAN+SOC single point with band energies (44 atoms, 24 k-points, with a search for the band edges over many further k-points): 17 s on 16 vCPUs (AMD EPYC).", "Together these used 23 vCPU-minutes.", "Of these, the runs added for a study of the band edges with spin–orbit coupling (methods run: r²SCAN, r²SCAN+SOC) used 17 vCPU-minutes.", "A calculation may also rest on runs that weren't added for it."]}}